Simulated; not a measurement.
{"property": "binding of a point defect to a dislocation", "host": "SiC", "host_structure": "4H", "dislocation": "basal 90° Shockley partial", "burgers_vector": "1/3⟨1-100⟩, 1.78 Å long", "line": "⟨11-20⟩", "glide_plane": "(0001)", "core": "Si core", "form": "glide set, with the double-period reconstruction", "defect": "interstitial N", "series": ["Interstitials at the basal 90° Shockley partial (Si core; double period) in 4H-SiC, by defect", "Interstitial N at the dislocations of 4H-SiC, by dislocation"], "definition": "The defect's energy in the perfect crystal less that at its best place found at the core, each over the same cell without it, so that a positive value means attraction. The defect is defined by the atoms added and removed, and may take any shape. The main value has the Fermi level at the middle of each method's own gap, and on each side the charge that HSE06 makes stable there, among those found. The cores' own bands keep their filling.", "cell": "A periodic cell of 896 atoms, 12.3 Å long along the line, has two straight dislocations of opposite sign, joined by a ribbon of single Shockley stacking fault. Each lies 19 Å from the nearest other, and the cell was strained to cancel its mean stress, except along the line. The two cores are chemically unlike. One dislocation takes the defect.", "method": "Plane-wave PAW DFT in our DFT code, at 0 K, with no vibrations or spin–orbit coupling. Every run has a cutoff of 330 eV (the middle of its fade, and below the program's default for many elements) and Gaussian smearing of 0.01 eV. r²SCAN relaxed the structures, at its own lattice. The values in HSE06 and a dielectric-dependent r²SCAN hybrid (15.1% exact exchange, which is 1/ε∞ in r²SCAN) are single points on those. Each supercell's energy follows our DFT code's search for lower electronic states, magnetic ones included. The reference is a perfect supercell of 896 atoms with the same length along the line. Forces are under 0.02 eV/Å, at the k-point (¼, ¼, ¼). Charged cells have Kumagai and Oba's correction, with r²SCAN's static permittivity (a mean of 10.0), and the two cells are aligned by the potential at the atoms farthest from the cores. A charge counts only where our own test finds its carriers bound to the defect, and not spread through the cell or along a core. A carrier that only a hybrid's own relaxation would trap is missed.", "search": "At the core the learned potential PET-MAD made 96 relaxations, from unlike hollows and other places and from random leaps. At each charge of the main search another learned potential relaxed 76 starts. In 256 more in all, the interstitial had changed places with a near atom. DFT relaxed 30 structures: the lowest of those, and at other charges its own lowest and some with a bond opened. The perfect crystal was searched likewise, with 25 in DFT.", "known_errors": "This kind of calculation missed its small check against measurements. In Si, r²SCAN binds neutral O 44% and neutral B 90% more strongly than measured, and neutral Au 53% more weakly, though measurements average over sites. A weaker check of sites, mostly against images of nitride alloys, passed with 9 of 10: in eight cases in GaN, AlN and diamond (four from one experiment) r²SCAN puts the solute on the observed side of the core, as its size alone would, and in GaN it picks the dislocation that gathers more Al, but not the one that gathers more Mg. Binding energies in other hosts, and the charge levels, are unchecked. In 15 repeats, a cell with 1.8 times the atoms changed r²SCAN's binding by 0.025 eV (3%) on average, and by up to 0.08 eV (20%) for a charged dopant in GaAs. In 5, a longer line changed it by 0.016 eV (1%) on average. In 29 random cases, two searches from different seeds, one twice as wide and neither with exchanges of atoms, gave main values within 0.05 eV in 25. For a vacancy and an interstitial in SiC they differed by 0.6 and 0.7 eV (19 and 66%). In 6 cases the energy at some charge differed by over 0.1 eV, so the other charges and the levels are less sure. On 67 bindings in 14 semiconductors, r²SCAN in VASP differed by 0.024 eV (2%) on average, and at most by 0.18 eV (43%), for Cu in InP. That leaves out five in which VASP ended in another spin state, and those in which it gave no value. In 58 tests of r²SCAN, PBEsol and RPBE on small cells, these settings gave forces within 0.5% of those at 600 eV with the default cores.", "charge": {"at_the_core": 1, "in_the_perfect_crystal": 0}, "binding_energy_eV": {"r²SCAN": 3.2, "HSE06": 3.31, "dielectric-dependent r²SCAN hybrid": 3.22}, "agreement": "All find attraction. They span 0.11 eV, or 3% of their mean size.", "by_charge": {"+3": {"r²SCAN at the core": "4 Si at 1.83–1.98 Å, 0.0 μB, but not stable while the clean core is neutral, so the core itself may hold these carriers", "r²SCAN in the perfect crystal": "4 Si at 1.86–1.91 Å, 0.0 μB"}, "+2": {"r²SCAN at the core": "4 Si at 1.83–1.99 Å, 1.0 μB", "r²SCAN in the perfect crystal": "4 Si at 1.87–1.91 Å, 1.0 μB", "binding_eV": {"r²SCAN": 3.89, "HSE06": 3.89}}, "+1": {"r²SCAN at the core": "1 C + 2 Si at 1.50–1.75 Å, 0.0 μB", "r²SCAN in the perfect crystal": "1 C + 2 Si at 1.32–1.77 Å, 0.0 μB", "binding_eV": {"r²SCAN": 3.93, "HSE06": 3.93}}, "0": {"r²SCAN at the core": "1 C + 2 Si at 1.50–1.72 Å, 1.0 μB", "r²SCAN in the perfect crystal": "1 C + 2 Si at 1.38–1.71 Å, 1.0 μB", "binding_eV": {"r²SCAN": 2.89, "HSE06": 2.86}}, "−1": {"r²SCAN at the core": "1 C + 1 Si at 1.47–1.67 Å, 0.0 μB", "r²SCAN in the perfect crystal": "1 C + 1 Si at 1.43–1.63 Å, 0.0 μB", "binding_eV": {"r²SCAN": 2.99, "HSE06": 2.96}}, "−3": {"r²SCAN at the core": "leaves electrons in a band", "r²SCAN in the perfect crystal": "leaves electrons in a band"}}, "charge_levels": {"about": "Transitions between the charges that count, in eV above the perfect crystal's valence edge, so with no shallow, hydrogen-like ones. HSE06 has only the charges that r²SCAN makes stable, or nearly so, in or near its gap, at the core or in the crystal. The core's are given only within the window in which the clean core stays neutral, as judged by the clean array's bands and by opening a bond to trap two carriers.", "r²SCAN": {"crystal's_gap": 2.61, "in_the_perfect_crystal": {"+3/+2": 0.31, "+2/+1": 0.4, "+1/0": 0.58, "0/−1": 1.67}, "window": [0.48, 2.4], "at_the_core": {"+1/−1": 1.59}, "binding_eV_with_the_Fermi_level_at_the_window's_ends": [3.93, 2.99]}, "HSE06": {"crystal's_gap": 3.14, "in_the_perfect_crystal": {"+3/+2": 0.65, "+2/+1": 0.69, "+1/0": 0.96, "0/−1": 1.99}, "window": [0.6, 2.91], "at_the_core": {"+2/+1": 0.65, "+1/−1": 1.96}, "binding_eV_with_the_Fermi_level_at_the_window's_ends": [3.84, 2.96]}}, "by_place": {"about": "r²SCAN's binding at each unlike place that it relaxed, with the charge −1 there and in the perfect crystal.", "columns": ["x from the core's middle (Å)", "y", "the clean site's volume (% over the crystal's)", "nearest atoms", "binding (eV)"], "rows": [[1.3, -1.5, 6.8, "1 C + 1 Si at 1.47–1.67 Å", 2.99], [0.8, 0.1, 4.3, "1 C + 2 Si at 1.50–1.80 Å", 2.89], [-0.7, 0.2, 7.9, "1 C + 2 Si at 1.50–1.76 Å", 2.75], [0.8, 0.2, 7.4, "1 C + 2 Si at 1.49–1.74 Å", 2.56], [0.8, 0.1, 5.6, "1 C + 2 Si at 1.48–1.75 Å", 2.15], [-0.8, 0.2, 4.9, "1 C + 2 Si at 1.49–1.74 Å", 2.01], [0.7, 0.1, 7.7, "1 C + 2 Si at 1.50–1.77 Å", 1.76]]}, "structures_in_r²SCAN": {"about": "Of the main states. Atoms are given in Å from the guest, with z along the line, and at the core y normal to (0001). The crystal's nearest neighbours are 1.89 Å apart. An interstitial's clean site is the six nearest atoms of the clean cell. A Löwdin charge depends on its basis, and suits only a comparison of the two places.", "clean_core": {"period_ang": 6.16, "in_6.16_ang_of_line": {"rings_of_3_4_5_or_7_atoms": {"5": 4, "7": 8}, "atoms_without_their_four_usual_neighbours": {"Si bonded to 3 C and 1 Si": 4}}, "shortest_and_longest_bonds_ang": {"Si–C": [1.83, 2.04], "Si–Si": [2.33, 2.33]}, "least_and_greatest_bond_angle_deg": [94, 134]}, "at_the_core": {"ang_from_the_core's_middle": 0.9, "side": "level with its middle", "clean_site's_Voronoi_volume_percent_over_the_crystal's": 5.6, "electron's_potential_energy_at_the_clean_site_over_the_far_atoms'_eV": 0.0, "nearest_atoms": "1 C + 2 Si at 1.50–1.75 Å", "host_atoms_that_moved_over_0.3_bonds": 2, "Lowdin_charge_e": -0.72, "moment_added_to_the_cell_muB": 0.0, "charge_correction_eV": 0.07, "atoms": ["N 0.00 0.00 0.00", "C -1.17 -0.30 0.88", "Si -0.45 0.66 -1.48", "Si 1.62 0.49 0.43", "Si -0.96 -2.16 0.64", "Si -0.63 0.52 2.51", "C 2.41 -0.20 -1.07", "C -0.81 2.41 -1.08", "C 0.95 -2.69 0.54", "C 1.74 2.35 0.50", "C -1.53 -0.28 -2.60", "Si 1.96 -2.08 -1.01", "C 2.37 -0.24 1.96", "Si 1.67 0.59 -2.59", "Si -3.08 0.37 0.57", "C -0.82 2.35 2.11", "Si 0.94 3.04 -1.04", "Si -1.65 2.91 0.53"]}, "in_the_perfect_crystal": {"nearest_atoms": "1 C + 2 Si at 1.38–1.71 Å", "host_atoms_that_moved_over_0.3_bonds": 1, "Lowdin_charge_e": -0.73, "moment_added_to_the_cell_muB": 1.0, "guest's_Hirshfeld_moment_muB": 0.1, "relaxation_volume_from_the_cell's_pressure_ang3": 11.5, "atoms": ["N 0.00 0.00 0.00", "C 0.57 0.80 0.97", "Si 0.24 -1.62 0.40", "Si -0.69 1.01 -1.19", "C -0.64 -2.19 -1.12", "Si -0.59 1.22 2.27", "Si 2.27 1.21 0.63", "C 0.29 0.45 -2.65", "C -2.45 0.45 -1.09", "C -0.57 -2.06 2.04", "C 2.06 -2.06 0.52", "Si 0.29 -1.46 -2.59", "Si -2.39 -1.46 -1.06", "C -0.57 2.91 -0.98", "C -2.32 0.49 2.06", "C 2.96 0.49 -0.97"]}}, "run_times": ["r²SCAN relaxation of the host alone in the dipole's cell, with a search for lower electronic states, in our DFT code (896 atoms): 516 s on 32 vCPUs (AMD EPYC).", "a search of a defect's sites and shapes, with the learned potential PET-MAD, 2 runs (896 atoms): 566 to 795 s each on 16 vCPUs (AMD EPYC).", "r²SCAN relaxation of the defect in the dipole's cell, with a search for lower electronic states, in our DFT code, 30 runs (897 atoms): 34 to 108 s each on one H100.", "relaxations with a learned potential, and not DFT, 21 runs (897 atoms): 16 to 39 s each on one shared H100.", "r²SCAN relaxation of the host after the guest has left, in the dipole's cell, with a search for lower electronic states, in our DFT code, 7 runs (896 atoms): 35 to 45 s each on one H100.", "HSE06 single point of the defect in the dipole's cell, with a search for lower electronic states, in our DFT code, 5 runs (897 atoms): 61 to 63 s each on one H100.", "HSE06 single point of the host alone in the dipole's cell, with a search for lower electronic states, in our DFT code (896 atoms): 58 s on one H200.", "r²SCAN relaxation of carriers that the clean core traps, in the dipole's cell, with a search for lower electronic states, in our DFT code, 2 runs (896 atoms): 600 to 648 s each on 32 vCPUs (AMD EPYC).", "HSE06 single point of carriers that the clean core traps, in the dipole's cell, with a search for lower electronic states, in our DFT code (896 atoms): 62 s on one H200.", "dielectric-dependent r²SCAN hybrid single point of the defect in the dipole's cell, with a search for lower electronic states, in our DFT code (897 atoms): 86 s on one H100.", "dielectric-dependent r²SCAN hybrid single point of the host alone in the dipole's cell, with a search for lower electronic states, in our DFT code (896 atoms): 86 s on one H100.", "r²SCAN relaxation of the host alone in the perfect supercell, with a search for lower electronic states, in our DFT code (896 atoms): 455 s on 32 vCPUs (AMD EPYC).", "r²SCAN relaxation of the defect in the perfect supercell, with a search for lower electronic states, in our DFT code, 25 runs (897 atoms): 33 to 294 s each on one H100.", "HSE06 single point of the defect in the perfect supercell, with a search for lower electronic states, in our DFT code, 5 runs (897 atoms): 63 to 109 s each on one H100.", "HSE06 single point of the host alone in the perfect supercell, with a search for lower electronic states, in our DFT code (896 atoms): 61 s on one H200.", "dielectric-dependent r²SCAN hybrid single point of the defect in the perfect supercell, with a search for lower electronic states, in our DFT code (897 atoms): 85 s on one H100.", "dielectric-dependent r²SCAN hybrid single point of the host alone in the perfect supercell, with a search for lower electronic states, in our DFT code (896 atoms): 88 s on one H100."]}